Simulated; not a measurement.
{"formula": "LaSiBO5", "space_group": "P3_1", "property": "shifts of the vibrations at Γ with pressure", "method": {"name": "harmonic modes at Γ, from force constants by perturbation theory in r²SCAN, in cells with 2% less and more volume, with the shape and atoms relaxed", "program": "The DFT code, with our own scripts for the modes and their slopes", "known_error": "In our tests on 14 insulators without moments, half of 62 measured slopes, all under 10 cm⁻¹ per GPa, were met within 0.4, and nine in ten within 1.1."}, "notes": ["A Grüneisen parameter is −d ln ν/d ln V, and a slope is that times the frequency over the bulk modulus, both at zero pressure and 0 K.", "In our tests, two codes' Grüneisen parameters differed by up to 0.15 for lines above 170 cm⁻¹, and mostly by up to 0.4 for those from 90 to 150, and none under 90 was compared. For a line near 90 cm⁻¹ that pressure softens fast, they were −5.9 and −4.4.", "Polar modes are taken at their transverse frequencies.", "The remaining notes are on the crystal's structure and ground state.", "The gap in r²SCAN is typically 20 to 30% too narrow, by our tests."], "caution": "The crystal's structure or ground state is in some doubt; see the notes after the results.", "values": {"highest_mode_slope_cm-1_per_GPa": 4.0, "highest_mode_gruneisen_parameter": 0.5, "least_gruneisen_parameter_of_modes_from_50_cm-1": null, "modes": [{"frequency_cm-1": 77, "symmetry": "A", "allowed_in": "Raman and infrared", "gruneisen_parameter": -8.1, "slope_cm-1_per_GPa": -4.4, "kinetic_energy_and_motion": "La 60%, O 37%"}, {"frequency_cm-1": 98, "symmetry": "E", "allowed_in": "Raman and infrared", "gruneisen_parameter": -0.5, "slope_cm-1_per_GPa": -0.4, "kinetic_energy_and_motion": "La 69%, O 26%"}, {"frequency_cm-1": 112, "symmetry": "E", "allowed_in": "Raman and infrared", "gruneisen_parameter": -0.3, "slope_cm-1_per_GPa": -0.2, "kinetic_energy_and_motion": "La 68%, O 28%"}, {"frequency_cm-1": 121, "symmetry": "A", "allowed_in": "Raman and infrared", "gruneisen_parameter": 0.4, "slope_cm-1_per_GPa": 0.3, "kinetic_energy_and_motion": "La 61%, O 32%"}, {"frequency_cm-1": 142, "symmetry": "A", "allowed_in": "Raman and infrared", "gruneisen_parameter": -0.1, "slope_cm-1_per_GPa": -0.1, "kinetic_energy_and_motion": "O 56%, La 24%, Si 17%"}, {"frequency_cm-1": 145, "symmetry": "E", "allowed_in": "Raman and infrared", "gruneisen_parameter": 0.7, "slope_cm-1_per_GPa": 0.7, "kinetic_energy_and_motion": "La 49%, O 45%"}, {"frequency_cm-1": 151, "symmetry": "A", "allowed_in": "Raman and infrared", "gruneisen_parameter": null, "slope_cm-1_per_GPa": null, "kinetic_energy_and_motion": "O 66%, La 28%"}, {"frequency_cm-1": 177, "symmetry": "A", "allowed_in": "Raman and infrared", "gruneisen_parameter": 1.73, "slope_cm-1_per_GPa": 2.1, "kinetic_energy_and_motion": "O 51%, La 38%"}, {"frequency_cm-1": 178, "symmetry": "E", "allowed_in": "Raman and infrared", "gruneisen_parameter": 0.79, "slope_cm-1_per_GPa": 1.0, "kinetic_energy_and_motion": "O 54%, La 37%"}, {"frequency_cm-1": 199, "symmetry": "A", "allowed_in": "Raman and infrared", "gruneisen_parameter": 4.0, "slope_cm-1_per_GPa": 5.6, "kinetic_energy_and_motion": "O 58%, La 29%"}, {"frequency_cm-1": 201, "symmetry": "E", "allowed_in": "Raman and infrared", "gruneisen_parameter": 1.63, "slope_cm-1_per_GPa": 2.3, "kinetic_energy_and_motion": "O 75%"}, {"frequency_cm-1": 248, "symmetry": "E", "allowed_in": "Raman and infrared", "gruneisen_parameter": 0.85, "slope_cm-1_per_GPa": 1.5, "kinetic_energy_and_motion": "O 80%"}, {"frequency_cm-1": 249, "symmetry": "A", "allowed_in": "Raman and infrared", "gruneisen_parameter": -0.59, "slope_cm-1_per_GPa": -1.0, "kinetic_energy_and_motion": "O 94%"}, {"frequency_cm-1": 277, "symmetry": "E", "allowed_in": "Raman and infrared", "gruneisen_parameter": 0.36, "slope_cm-1_per_GPa": 0.7, "kinetic_energy_and_motion": "O 80%, Si 18%"}, {"frequency_cm-1": 300, "symmetry": "A", "allowed_in": "Raman and infrared", "gruneisen_parameter": 1.44, "slope_cm-1_per_GPa": 3.0, "kinetic_energy_and_motion": "O 94%"}, {"frequency_cm-1": 310, "symmetry": "E", "allowed_in": "Raman and infrared", "gruneisen_parameter": 1.6, "slope_cm-1_per_GPa": 3.5, "kinetic_energy_and_motion": "O 82%, Si 15%"}, {"frequency_cm-1": 337, "symmetry": "A", "allowed_in": "Raman and infrared", "gruneisen_parameter": 0.65, "slope_cm-1_per_GPa": 1.5, "kinetic_energy_and_motion": "O 86%"}, {"frequency_cm-1": 364, "symmetry": "A", "allowed_in": "Raman and infrared", "gruneisen_parameter": 0.24, "slope_cm-1_per_GPa": 0.6, "kinetic_energy_and_motion": "O 87%"}, {"frequency_cm-1": 364, "symmetry": "E", "allowed_in": "Raman and infrared", "gruneisen_parameter": 0.27, "slope_cm-1_per_GPa": 0.7, "kinetic_energy_and_motion": "O 90%"}, {"frequency_cm-1": 399, "symmetry": "A", "allowed_in": "Raman and infrared", "gruneisen_parameter": 0.85, "slope_cm-1_per_GPa": 2.4, "kinetic_energy_and_motion": "O 86%"}, {"frequency_cm-1": 401, "symmetry": "E", "allowed_in": "Raman and infrared", "gruneisen_parameter": 0.81, "slope_cm-1_per_GPa": 2.3, "kinetic_energy_and_motion": "O 80%, Si 16%"}, {"frequency_cm-1": 442, "symmetry": "E", "allowed_in": "Raman and infrared", "gruneisen_parameter": 0.11, "slope_cm-1_per_GPa": 0.3, "kinetic_energy_and_motion": "O 70%, Si 24%"}, {"frequency_cm-1": 467, "symmetry": "A", "allowed_in": "Raman and infrared", "gruneisen_parameter": 0.27, "slope_cm-1_per_GPa": 0.9, "kinetic_energy_and_motion": "O 56%, Si 44%"}, {"frequency_cm-1": 480, "symmetry": "E", "allowed_in": "Raman and infrared", "gruneisen_parameter": 0.68, "slope_cm-1_per_GPa": 2.3, "kinetic_energy_and_motion": "O 84%"}, {"frequency_cm-1": 484, "symmetry": "A", "allowed_in": "Raman and infrared", "gruneisen_parameter": 0.77, "slope_cm-1_per_GPa": 2.6, "kinetic_energy_and_motion": "O 69%, Si 25%"}, {"frequency_cm-1": 528, "symmetry": "E", "allowed_in": "Raman and infrared", "gruneisen_parameter": 0.76, "slope_cm-1_per_GPa": 2.8, "kinetic_energy_and_motion": "O 87%"}, {"frequency_cm-1": 528, "symmetry": "A", "allowed_in": "Raman and infrared", "gruneisen_parameter": -0.01, "slope_cm-1_per_GPa": -0.1, "kinetic_energy_and_motion": "O 73%, B 21%"}, {"frequency_cm-1": 559, "symmetry": "E", "allowed_in": "Raman and infrared", "gruneisen_parameter": 0.43, "slope_cm-1_per_GPa": 1.7, "kinetic_energy_and_motion": "O 58%, Si 31%"}, {"frequency_cm-1": 606, "symmetry": "A", "allowed_in": "Raman and infrared", "gruneisen_parameter": 0.34, "slope_cm-1_per_GPa": 1.4, "kinetic_energy_and_motion": "O 71%, B 17%"}, {"frequency_cm-1": 642, "symmetry": "E", "allowed_in": "Raman and infrared", "gruneisen_parameter": null, "slope_cm-1_per_GPa": null, "kinetic_energy_and_motion": "O 91%"}, {"frequency_cm-1": 668, "symmetry": "A", "allowed_in": "Raman and infrared", "gruneisen_parameter": null, "slope_cm-1_per_GPa": null, "kinetic_energy_and_motion": "O 93%"}, {"frequency_cm-1": 736, "symmetry": "E", "allowed_in": "Raman and infrared", "gruneisen_parameter": 0.59, "slope_cm-1_per_GPa": 3.0, "kinetic_energy_and_motion": "O 58%, B 38%"}, {"frequency_cm-1": 820, "symmetry": "E", "allowed_in": "Raman and infrared", "gruneisen_parameter": 0.74, "slope_cm-1_per_GPa": 4.3, "kinetic_energy_and_motion": "O 57%, B 26%, Si 17%"}, {"frequency_cm-1": 826, "symmetry": "A", "allowed_in": "Raman and infrared", "gruneisen_parameter": 0.98, "slope_cm-1_per_GPa": 5.7, "kinetic_energy_and_motion": "O 63%, Si 33%"}, {"frequency_cm-1": 857, "symmetry": "A", "allowed_in": "Raman and infrared", "gruneisen_parameter": 0.97, "slope_cm-1_per_GPa": 5.8, "kinetic_energy_and_motion": "B 76%, O 20%; stretches B–O"}, {"frequency_cm-1": 868, "symmetry": "E", "allowed_in": "Raman and infrared", "gruneisen_parameter": 1.17, "slope_cm-1_per_GPa": 7.1, "kinetic_energy_and_motion": "O 62%, B 20%, Si 18%"}, {"frequency_cm-1": 902, "symmetry": "A", "allowed_in": "Raman and infrared", "gruneisen_parameter": 0.77, "slope_cm-1_per_GPa": 4.9, "kinetic_energy_and_motion": "O 76%, B 22%"}, {"frequency_cm-1": 919, "symmetry": "E", "allowed_in": "Raman and infrared", "gruneisen_parameter": 1.22, "slope_cm-1_per_GPa": 7.9, "kinetic_energy_and_motion": "O 67%, B 17%, Si 16%; stretches B–O"}, {"frequency_cm-1": 954, "symmetry": "A", "allowed_in": "Raman and infrared", "gruneisen_parameter": 0.73, "slope_cm-1_per_GPa": 4.9, "kinetic_energy_and_motion": "O 52%, Si 24%, B 24%"}, {"frequency_cm-1": 974, "symmetry": "E", "allowed_in": "Raman and infrared", "gruneisen_parameter": 0.82, "slope_cm-1_per_GPa": 5.6, "kinetic_energy_and_motion": "O 60%, B 31%"}, {"frequency_cm-1": 982, "symmetry": "A", "allowed_in": "Raman and infrared", "gruneisen_parameter": 0.65, "slope_cm-1_per_GPa": 4.5, "kinetic_energy_and_motion": "O 53%, B 42%; stretches B–O"}, {"frequency_cm-1": 1008, "symmetry": "A", "allowed_in": "Raman and infrared", "gruneisen_parameter": 0.7, "slope_cm-1_per_GPa": 4.9, "kinetic_energy_and_motion": "O 54%, Si 45%"}, {"frequency_cm-1": 1018, "symmetry": "E", "allowed_in": "Raman and infrared", "gruneisen_parameter": 0.74, "slope_cm-1_per_GPa": 5.2, "kinetic_energy_and_motion": "O 51%, Si 39%"}, {"frequency_cm-1": 1027, "symmetry": "A", "allowed_in": "Raman and infrared", "gruneisen_parameter": 0.93, "slope_cm-1_per_GPa": 6.7, "kinetic_energy_and_motion": "B 54%, O 44%; stretches B–O"}, {"frequency_cm-1": 1028, "symmetry": "E", "allowed_in": "Raman and infrared", "gruneisen_parameter": 0.51, "slope_cm-1_per_GPa": 3.6, "kinetic_energy_and_motion": "B 55%, O 35%; stretches B–O"}, {"frequency_cm-1": 1142, "symmetry": "E", "allowed_in": "Raman and infrared", "gruneisen_parameter": 0.5, "slope_cm-1_per_GPa": 4.0, "kinetic_energy_and_motion": "B 48%, O 48%; stretches B–O"}], "bulk_modulus_GPa": 143, "percent_change_of_axes_for_1_percent_of_volume": {"a": 0.43, "c": 0.13}}, "structure": {"cell": {"a": 6.89, "c": 6.738}, "sites": [["La", "3a", -0.0008, 0.4093, 0], ["Si", "3a", -0.002, 0.4135, 0.5016], ["B", "3a", 0.1011, 0.1133, 0.3123], ["O", "3a", -0.0513, 0.9476, 0.4518], ["O", "3a", 0.1348, 0.6068, 0.6611], ["O", "3a", 0.1532, 0.3465, 0.361], ["O", "3a", 0.3324, 0.1414, 0.3137], ["O", "3a", 0.5458, 0.3987, 0.6716]], "relaxed_in": "r²SCAN", "starting_structure": "a measured one from the Crystallography Open Database"}, "ground_state": {"method": "r²SCAN", "program": "dft", "energy_above_hull_meV_per_atom": 0, "magnetic_order": "none"}, "notes_on_the_results": {"notes": ["The lines at 151, 642 and 668 cm⁻¹ move too unevenly on the two sides to have a single slope. Squeezing and stretching give Grüneisen parameters of −3.22 and −1.87 at 151 cm⁻¹; 0.25 and 0.57 at 642 cm⁻¹; −0.24 and 0.29 at 668 cm⁻¹. Any other figure for such a line is the mean of the two sides', and counts as no value.", "A separate calculation of its harmonic spectrum, by frozen waves, found no imaginary mode at its own wavevectors.", "The remaining notes are on the crystal's structure and ground state.", "The crystal's relaxation moved far from the starting structure."]}, "run_times": {"this_property": ["r²SCAN relaxation in a fixed cell, 7 runs (24 atoms, 150 k-points): from 10 s (1 step) to 30 s (6 steps) on 16 vCPUs (AMD EPYC), summing to 2.5 min.", "r²SCAN DFPT Γ-point phonons with their ground state, 3 runs (24 atoms, 4×4×4 k-mesh): 43 to 57 s each on 16 vCPUs (AMD EPYC), summing to 2.5 min.", "Together these used 81 vCPU-minutes."]}}